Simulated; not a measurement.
{"formula": "HoZrSb", "space_group": "I4/mmm", "property": "magnetic moments under pressure", "method": {"name": "r²SCAN+rVV10, from cells of slightly less and more volume with the shape and atoms relaxed, at 0 K", "program": "our DFT code", "known_error": "In our tests of r²SCAN on three strongly magnetic metals, the net moment's fall with pressure was within 12% of the measured one in two of them, but three times too small in YFe₂, and in 29 crystals whose d ln m/d ln V was 1 or more, another meta-GGA found no magnetic order in half, and typically differed by a factor of two in the rest; none of those tests used our PAW files with 4f in the core."}, "notes": ["Those differ slightly, which adds to the error of any difference between the runs, and can by itself fail a check.", "The values leave out spin–orbit coupling.", "The remaining notes are on the crystal's structure and ground state.", "Ho is calculated as trivalent, with its 4f electrons held in the core, so their moment and levels are left out. Its PAW file is pslibrary's, regenerated with an added f projector that was set by agreement with VASP.", "The ground state's values with spin–orbit coupling are our DFT code's without it, plus the changes that VASP finds in r²SCAN, since our DFT code can't add it with our PAW files that hold 4f electrons in the core."], "caution": "The crystal's structure or ground state is in some doubt; see the notes after the results.", "structure": {"cell": {"a": 4.24, "c": 16.494}, "sites": [["Ho", "4e", 0, 0, 0.1766], ["Zr", "4c", 0, 0.5, 0], ["Sb", "4e", 0, 0, 0.366]], "relaxed_in": "r²SCAN+rVV10", "starting_structure": "a calculated one from the Materials Project"}, "values": {"log_moment_slope_with_log_volume": null, "hydrostatic_bulk_modulus_GPa": 85.5}, "ground_state": {"method": "r²SCAN+rVV10", "program": "our DFT code", "energy_above_hull_meV_per_atom": 0, "magnetic_order_without_4f_moments": "ferromagnetic", "kind_of_order_is_decided_in_this_method": false}, "notes_on_the_results": {"notes": ["With 2% less and more volume (steps of 0.02 in ln V), and the shape and atoms relaxed, in the same magnetic order, the pressure changes by +1.78 and −1.64 GPa, which is a bulk modulus of 85.5 GPa. Each 1% of volume changes a by 0.37% and c by 0.26%.", "The moments are lost when squeezed, so no slope is given. From the squeezed cell to the stretched one, the integral of the spin density's size is 0.021, 0.061 and 0.080 μB per atom.", "The remaining notes are on the crystal's structure and ground state.", "The magnetic order is undecided, since the lowest states are too close to rank with confidence. DFT often gives a metal weak moments, outside its 4f shells, that the real one lacks, so this one's may not be real."]}, "run_times": {"this_property": ["Our DFT code, r²SCAN+rVV10 relaxation in a fixed cell, 5 runs (6 atoms, 576 k-points, spin-polarised): from 13 s (1 step) to 37 s (2 steps) on 16 vCPUs (AMD EPYC), summing to 2.4 min.", "Our DFT code, r²SCAN+rVV10 relaxation in a fixed cell (6 atoms, 576 k-points, spin-polarised, 3 steps): 45 s on 16 vCPUs (AMD EPYC).", "Together these used 50 vCPU-minutes."]}}